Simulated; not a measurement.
{"formula": "Na2CrPN4", "space_group": "I-4", "property": "band gap", "method": {"name": "HSE06, without phonons or spin–orbit coupling", "program": "dft", "known_error": "In our tests on 44 magnetic insulators of 3d metals, HSE06 missed the measured gap, mostly an edge of absorption, by 0.7 eV on average, and was usually too wide."}, "notes": ["The least direct gap is taken within one spin.", "HSE06's band edges were sought on its k-mesh, at points where the ground state's bands lie at or near their edges, and where its own levels pointed to a narrower gap. So a place that symmetry doesn't fix is usually taken from those bands, and is only rough.", "HSE06 can open a false gap in a magnetic chalcogenide, pnictide or intermetallic compound of V, Cr, Fe, Co or Ni that is really a metal, or make a real gap far too wide: in one of our tests three times the measured one.", "Coordinates of k are in the reciprocal axes of the conventional cell.", "The remaining notes are on the crystal's structure and ground state.", "r²SCAN can give a metal moments that are too large, or that the real one lacks, and can choose the wrong order."], "caution": "The crystal's structure or ground state is in some doubt; see the notes after the results.", "values": {"band_gap_eV": 1.46, "gap_type": "indirect", "valence_top_at": "near k = (0.32, 0.3, 0)", "conduction_bottom_at": "zone-boundary point k = (0, 0, 1)", "least_direct_gap_eV": 1.67, "least_direct_gap_at": "zone-boundary point k = (0, 0, 1)"}, "structure": {"cell": {"a": 5.034, "c": 7.66}, "sites": [["Na", "2a", 0, 0, 0], ["Na", "2c", 0, 0.5, 0.25], ["Cr", "2b", 0, 0, 0.5], ["P", "2d", 0, 0.5, 0.75], ["N", "8g", 0.1302, 0.2609, 0.6315]], "relaxed_in": "r²SCAN", "starting_structure": "a calculated one from the Alexandria database"}, "ground_state": {"method": "r²SCAN", "program": "dft", "energy_above_hull_meV_per_atom": 79, "band_gap_eV": 0.0, "magnetic_order": "ferromagnetic"}, "notes_on_the_results": {"notes": ["Both edges belong to the majority spin.", "The structure was relaxed as a metal's, since r²SCAN leaves it no gap.", "The remaining notes are on the crystal's structure and ground state.", "The Cr ions lie on a symmetry axis and, by a rough count from the net moment, may have their d level partly filled, and no run started from a Jahn–Teller distortion that alternates from ion to ion. So r²SCAN could have missed a gap that needs such a distortion, or an order of the orbitals or charges.", "The ground state's bands, in r²SCAN, touch or overlap only slightly, and that functional can close a real gap."]}, "run_times": {"this_property": ["HSE06 single point with band energies (8 atoms, 6×6×6 k-mesh, bands at 2 k-points, spin-polarised): 32 s on 16 vCPUs (AMD EPYC)."]}}